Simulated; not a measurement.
{"formula": "C26H16N8O2", "space_group": "P-1", "property": "band gap", "method": {"name": "HSE06, without phonons or spin–orbit coupling, but for the values that name the coupling", "program": "dft", "known_error": ""}, "notes": ["Coordinates of k are in the reciprocal axes of the conventional cell."], "values": {"band_gap_eV": 0.86, "gap_type": "indirect", "valence_top_at": "zone-boundary point k = (0.5, 0, 0.5)", "conduction_bottom_at": "zone-boundary point k = (0, 0.5, 0.5)", "least_direct_gap_eV": 0.92, "least_direct_gap_at": "zone-boundary point k = (0, 0.5, 0.5)", "band_gap_with_spin_orbit_eV": 0.86}, "structure": {"cell": {"a": 7.542, "b": 8.562, "c": 9.505, "alpha": 74.49, "beta": 80.13, "gamma": 61.67}, "sites": [["C", "2i", 0.0292, 0.2635, 0.1115], ["C", "2i", 0.0601, 0.939, 0.2186], ["C", "2i", 0.0804, 0.0947, 0.2127], ["C", "2i", 0.1307, 0.7975, 0.3382], ["C", "2i", 0.1717, 0.1058, 0.3254], ["C", "2i", 0.2238, 0.8092, 0.4492], ["C", "2i", 0.2474, 0.9608, 0.4451], ["C", "2i", 0.3054, 0.3461, 0.6555], ["C", "2i", 0.395, 0.3198, 0.7843], ["C", "2i", 0.4113, 0.0167, 0.8749], ["C", "2i", 0.4368, 0.4615, 0.7928], ["C", "2i", 0.4472, 0.1606, 0.8916], ["C", "2i", 0.4613, 0.8621, 0.9794], ["H", "2i", -0.0054, 0.9281, 0.131], ["H", "2i", 0.0713, 0.5642, 0.0696], ["H", "2i", 0.1174, 0.6746, 0.3476], ["H", "2i", 0.2027, 0.3306, 0.352], ["H", "2i", 0.2794, 0.6952, 0.5411], ["H", "2i", 0.3195, 0.9669, 0.5314], ["H", "2i", 0.3433, 0.0326, 0.7771], ["H", "2i", 0.4344, 0.7538, 0.965], ["O", "2i", 0.0573, 0.6883, 0.0132], ["N", "2i", 0.0808, 0.3685, 0.1588], ["N", "2i", 0.1703, 0.2706, 0.2883], ["N", "2i", 0.2353, 0.3675, 0.5485], ["N", "2i", 0.4711, 0.5793, 0.7943]], "relaxed_in": "r²SCAN+rVV10", "starting_structure": "a measured one from the Crystallography Open Database"}, "ground_state": {"method": "r²SCAN+rVV10", "program": "dft", "energy_above_hull_meV_per_atom": 307, "band_gap_eV": 0.3, "magnetic_order": "none"}, "notes_on_the_results": {"notes": ["Spin–orbit coupling doesn't change the gap in r²SCAN on this structure, and so is taken not to change HSE06's.", "The remaining notes are on the crystal's structure and ground state.", "Its volume ends 7% smaller than in the measured structure from which it began. The calculation leaves out thermal and zero-point expansion."]}, "run_times": {"this_property": ["HSE06 single point with band energies (52 atoms, 24 k-points, bands at 4 k-points): 41 s on 32 vCPUs (Intel Xeon).", "r²SCAN single point, 2 runs (52 atoms): 10 s (3×3×3 k-mesh) and 30 s (80 k-points) on 16 vCPUs (Intel Xeon).", "r²SCAN single point with band energies, 3 runs (52 atoms, 48 k-points): from 17 s (bands at 30 k-points) to 73 s (bands at 180 k-points) on 16 vCPUs (Intel Xeon), summing to 2.2 min.", "r²SCAN+SOC single point with band energies (52 atoms, 32 k-points, with a search for the band edges over many further k-points): 48 s on 16 vCPUs (Intel Xeon).", "Together these used 81 vCPU-minutes.", "Of these, the runs added for a study of the band edges with spin–orbit coupling (methods run: r²SCAN, r²SCAN+SOC) used 59 vCPU-minutes.", "A calculation may also rest on runs that weren't added for it."]}}